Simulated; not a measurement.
{"pair": "Na–Ca", "atomic_numbers": [11, 20], "series": ["Short-range repulsion between Na and another atom", "Short-range repulsion between Ca and another atom"], "about": "The energy of two neutral atoms as they're pushed together, over that of the separate atoms in the same method. It sets how an ion scatters and slows in plasma etching, sputtering and implantation. Each value is that of the lowest electronic state found with the nuclei at rest. A real collision can be too fast to stay in that state, and can eject electrons, and in a solid the neighbours change the last few eV.", "method": "All-electron calculations in PySCF, spin-unrestricted, with scalar relativity (spin-free X2C), Gaussian nuclei, density fitting and no spin–orbit coupling. The basis is Dyall's uncontracted all-electron triple-zeta one, to which we added even-tempered diffuse functions, and d and f functions in its gaps. It has no counterpoise correction. Of the functionals, r²SCAN is the main one, and only ωB97M-V has a term for dispersion.", "search": "At each distance r²SCAN searched the spins and the numbers of filled σ, π, δ and φ orbitals, in the like double-zeta basis, with real orbitals and the symmetry C2v. It moved one electron at a time, tried the neighbouring distances' configurations and orbitals, and tried opposite spins on the two atoms. The other methods ranked up to twelve of its configurations within 2 eV of its lowest, in that basis. Its own lowest few and each of theirs were then run in the triple-zeta basis, where each method gives its lowest. They all start from r²SCAN's orbitals, so they can miss a state that it puts higher or lacks, as where Hartree–Fock would part the two spins further, or slide into another of the same symmetry. No solution's stability was tested, so one may be a saddle point, and too high. For each free atom, up to eight within 2 eV were run in every method. A d-block atom was also run from every high-spin filling of its s and d orbitals, and of their hybrids. Under about 100 eV, Hartree–Fock then made a like search of its own for the pair, and gives the lower of its two results. MP2 and CCSD(T) weren't run on that search's states.", "correlated_methods": "CCSD(T) is unrestricted MP2 in the triple-zeta basis, plus the difference between CCSD(T) and MP2 in the double-zeta one, without its highest empty orbitals. For the pair it's the lowest over the configurations that are lowest in r²SCAN, ωB97M-V or MP2. A run with an amplitude over 0.6 has broken down, and isn't counted, for the pair or for an atom. CCSD(T) also needs the same Hartree–Fock determinant in both bases. So under 100 eV it isn't given where a jump in the difference between their MP2 correlation energies suggests otherwise, as at about 0.2% of points. MP2 and CCSD(T) correlate all 31 electrons.", "formulas": "ZBL, Kr–C and Molière aren't calculations of this pair. They're the general screened Coulomb formulas that simulators of sputtering and implantation use, with the last two on Firsov's screening length, as in SDTrimSP's manual (Mutzke et al., report IPP 2019-02).", "numerical_checks": "A sample of 89 pairs was searched again, about twice as widely. Atoms with open d shells are the hardest to search, and there is one such atom in 39 of those pairs, and two in 14. Of the sample's 1845 distances, the second search was over 0.05 eV lower at 5 (at worst by 0.08 eV, for Mg–La at 2.2 Å, or 4% of its energy of 2.11 eV), and the first at 4 (at worst by 0.12 eV, for Br–Zr at 2 Å, or 7.1% of its energy of -1.67 eV). At 24 test geometries of 12 pairs, a much finer grid, exact integrals on the same density, and dropping fewer nearly dependent functions each moved r²SCAN's repulsion by at most 0.004 eV, and at most 0.7%.", "lab_check": "This sort of pair hasn't been checked against measurements, which we have only for pairs of noble gases. Pairs of noble gases missed our check against 26 curves of 14 pairs, which were fitted to the scattering of fast beams between 1954 and 1974, and mostly come from one review (Leonas, Sov. Phys. Usp. 15, 266 (1973)). At the middles of those curves, from 0.4 to 78 eV, r²SCAN's closest approach is off by a mean 5.4% (the mark was 5%, the signed mean is +3.7% and the worst 13%), CCSD(T)'s by 5.4% and the ZBL formula's by 9.7%. In its changes between pairs, of a mean 0.61 Å, r²SCAN is off by 21% (the mark was a third), with the right sign in 219 of the 222 over 0.1 Å.", "free_atoms_in_r²SCAN": {"Na": {"spin": 1, "highest_filled_level_eV": -3.11}, "Ca": {"spin": 0, "highest_filled_level_eV": -3.83}}, "energies_eV": [{"distance_Å": 0.125, "r²SCAN": 11007.1, "LDA": 10992.8, "PBE0": 11006.5, "ωB97M-V": 11010.6, "Hartree–Fock": 11020.7, "MP2": 11010.7, "CCSD(T)": 11012.3, "ZBL": 10594.2, "Kr–C": 10912.9, "Molière": 10442.8}, {"distance_Å": 0.15, "r²SCAN": 8045.0, "LDA": 8031.4, "PBE0": 8044.3, "ωB97M-V": 8048.3, "Hartree–Fock": 8057.5, "MP2": 8048.7, "CCSD(T)": 8050.0, "ZBL": 7708.1, "Kr–C": 7968.1, "Molière": 7636.2}, {"distance_Å": 0.2, "r²SCAN": 4653.6, "LDA": 4641.9, "PBE0": 4652.6, "ωB97M-V": 4656.0, "Hartree–Fock": 4662.6, "MP2": 4655.7, "CCSD(T)": 4656.5, "ZBL": 4482.2, "Kr–C": 4689.3, "Molière": 4515.8}, {"distance_Å": 0.25, "r²SCAN": 2916.5, "LDA": 2906.1, "PBE0": 2915.7, "ωB97M-V": 2918.4, "Hartree–Fock": 2924.9, "MP2": 2918.0, "CCSD(T)": 2918.8, "ZBL": 2827.7, "Kr–C": 3006.8, "Molière": 2927.4}, {"distance_Å": 0.3, "r²SCAN": 1960.2, "LDA": 1950.6, "PBE0": 1959.5, "ωB97M-V": 1961.9, "Hartree–Fock": 1968.5, "MP2": 1961.5, "CCSD(T)": 1962.5, "ZBL": 1883.8, "Kr–C": 2038.2, "Molière": 2021.1}, {"distance_Å": 0.35, "r²SCAN": 1399.2, "LDA": 1390.6, "PBE0": 1398.6, "ωB97M-V": 1400.7, "Hartree–Fock": 1407.1, "MP2": 1400.6, "CCSD(T)": 1401.5, "ZBL": 1306.2, "Kr–C": 1436.6, "Molière": 1460.2}, {"distance_Å": 0.4, "r²SCAN": 1037.4, "LDA": 1030.0, "PBE0": 1037.1, "ωB97M-V": 1038.8, "Hartree–Fock": 1045.5, "MP2": 1039.1, "CCSD(T)": 1039.9, "ZBL": 934.4, "Kr–C": 1042.5, "Molière": 1091.0}, {"distance_Å": 0.45, "r²SCAN": 762.1, "LDA": 756.6, "PBE0": 761.9, "ωB97M-V": 763.4, "Hartree–Fock": 767.6, "MP2": 763.8, "CCSD(T)": 763.8, "ZBL": 685.5, "Kr–C": 774.1, "Molière": 835.9}, {"distance_Å": 0.5, "r²SCAN": 558.0, "LDA": 553.4, "PBE0": 557.9, "ωB97M-V": 559.2, "Hartree–Fock": 562.7, "MP2": 559.1, "CCSD(T)": 559.4, "ZBL": 513.5, "Kr–C": 585.6, "Molière": 653.0}, {"distance_Å": 0.6, "r²SCAN": 315.0, "LDA": 311.4, "PBE0": 315.0, "ωB97M-V": 316.2, "Hartree–Fock": 319.1, "MP2": 316.1, "CCSD(T)": 316.4, "ZBL": 302.9, "Kr–C": 350.5, "Molière": 415.3}, {"distance_Å": 0.7, "r²SCAN": 192.3, "LDA": 189.4, "PBE0": 192.5, "ωB97M-V": 193.2, "Hartree–Fock": 195.8, "MP2": 193.6, "CCSD(T)": 193.4, "ZBL": 188.1, "Kr–C": 220.0, "Molière": 274.3}, {"distance_Å": 0.8, "r²SCAN": 126.2, "LDA": 123.7, "PBE0": 126.2, "ωB97M-V": 126.8, "Hartree–Fock": 129.4, "MP2": 127.4, "CCSD(T)": 127.1, "ZBL": 121.3, "Kr–C": 143.3, "Molière": 185.9}, {"distance_Å": 0.9, "r²SCAN": 87.48, "LDA": 85.41, "PBE0": 87.59, "ωB97M-V": 88.06, "Hartree–Fock": 90.73, "MP2": 88.91, "CCSD(T)": 88.55, "ZBL": 80.6, "Kr–C": 96.08, "Molière": 128.2}, {"distance_Å": 1.0, "r²SCAN": 62.07, "LDA": 60.27, "PBE0": 62.26, "ωB97M-V": 62.69, "Hartree–Fock": 65.37, "MP2": 63.56, "CCSD(T)": 63.22, "ZBL": 54.82, "Kr–C": 65.96, "Molière": 89.64}, {"distance_Å": 1.1, "r²SCAN": 43.77, "LDA": 42.21, "PBE0": 44.0, "ωB97M-V": 44.41, "Hartree–Fock": 46.62, "MP2": 45.15, "CCSD(T)": 44.87, "ZBL": 38.02, "Kr–C": 46.15, "Molière": 63.33}, {"distance_Å": 1.2, "r²SCAN": 30.55, "LDA": 29.25, "PBE0": 30.81, "ωB97M-V": 31.18, "Hartree–Fock": 32.9, "MP2": 31.63, "CCSD(T)": 31.5, "ZBL": 26.81, "Kr–C": 32.78, "Molière": 45.13}, {"distance_Å": 1.3, "r²SCAN": 21.33, "LDA": 20.23, "PBE0": 21.64, "ωB97M-V": 21.96, "Hartree–Fock": 23.25, "MP2": 22.24, "CCSD(T)": 22.09, "ZBL": 19.18, "Kr–C": 23.58, "Molière": 32.39}, {"distance_Å": 1.4, "r²SCAN": 15.03, "LDA": 14.16, "PBE0": 15.29, "ωB97M-V": 15.62, "Hartree–Fock": 16.65, "MP2": 15.89, "CCSD(T)": 15.69, "ZBL": 13.91, "Kr–C": 17.13, "Molière": 23.38}, {"distance_Å": 1.5, "r²SCAN": 10.65, "LDA": 9.958, "PBE0": 10.94, "ωB97M-V": 11.25, "Hartree–Fock": 12.18, "MP2": 11.46, "CCSD(T)": 11.34, "ZBL": 10.21, "Kr–C": 12.54, "Molière": 16.97}, {"distance_Å": 1.6, "r²SCAN": 7.713, "LDA": 7.164, "PBE0": 8.021, "ωB97M-V": 8.297, "Hartree–Fock": 9.128, "MP2": 8.587, "CCSD(T)": 8.449, "ZBL": 7.575, "Kr–C": 9.251, "Molière": 12.37}, {"distance_Å": 1.8, "r²SCAN": 4.358, "LDA": 4.017, "PBE0": 4.67, "ωB97M-V": 4.928, "Hartree–Fock": 5.556, "MP2": 5.264, "CCSD(T)": 5.085, "ZBL": 4.302, "Kr–C": 5.113, "Molière": 6.648}, {"distance_Å": 2.0, "r²SCAN": 2.68, "LDA": 2.461, "PBE0": 2.973, "ωB97M-V": 3.246, "Hartree–Fock": 3.699, "MP2": 3.484, "CCSD(T)": 3.325, "ZBL": 2.533, "Kr–C": 2.872, "Molière": 3.617}, {"distance_Å": 2.2, "r²SCAN": 1.719, "LDA": 1.568, "PBE0": 1.982, "ωB97M-V": 2.184, "Hartree–Fock": 2.597, "MP2": 2.331, "CCSD(T)": 2.184, "ZBL": 1.539, "Kr–C": 1.634, "Molière": 1.988}, {"distance_Å": 2.4, "r²SCAN": 1.112, "LDA": 0.898, "PBE0": 1.273, "ωB97M-V": 1.327, "Hartree–Fock": 1.825, "MP2": 1.503, "CCSD(T)": 1.364, "ZBL": 0.96, "Kr–C": 0.938, "Molière": 1.102}, {"distance_Å": 2.6, "r²SCAN": 0.608, "LDA": 0.35, "PBE0": 0.659, "ωB97M-V": 0.725, "Hartree–Fock": 1.172, "MP2": 0.912, "CCSD(T)": 0.773, "ZBL": 0.612, "Kr–C": 0.543, "Molière": 0.615}, {"distance_Å": 2.8, "r²SCAN": 0.184, "LDA": -0.009, "PBE0": 0.24, "ωB97M-V": 0.326, "Hartree–Fock": 0.702, "MP2": 0.51, "CCSD(T)": 0.368, "ZBL": 0.397, "Kr–C": 0.316, "Molière": 0.345}, {"distance_Å": 3.0, "r²SCAN": -0.092, "LDA": -0.228, "PBE0": -0.029, "ωB97M-V": 0.083, "Hartree–Fock": 0.381, "MP2": 0.256, "CCSD(T)": 0.109, "ZBL": 0.261, "Kr–C": 0.185, "Molière": 0.195}, {"distance_Å": 3.25, "r²SCAN": -0.283, "LDA": -0.364, "PBE0": -0.213, "ωB97M-V": -0.073, "Hartree–Fock": 0.136, "MP2": 0.086, "CCSD(T)": -0.067, "ZBL": 0.158, "Kr–C": 0.095, "Molière": 0.096}], "closest_approach": {"about": "The turning point of a head-on collision with that energy in the centre-of-mass frame, by interpolating each method's energies.", "values": [{"energy_eV": 1, "distance_Å": {"r²SCAN": 2.442, "LDA": 2.367, "PBE0": 2.482, "ωB97M-V": 2.499, "Hartree–Fock": 2.666, "MP2": 2.565, "CCSD(T)": 2.515, "ZBL": 2.382, "Kr–C": 2.377, "Molière": 2.433}, "formulas'_errors_in_%_of_r²SCAN's_distance": {"ZBL": -2.4, "Kr–C": -2.7, "Molière": -0.3}, "of_the_methods_but_Hartree–Fock": {"spread_in_%_of_r²SCAN's_distance": 8.1, "against_ZBL": "they disagree on the sign"}}, {"energy_eV": 3, "distance_Å": {"r²SCAN": 1.952, "LDA": 1.916, "PBE0": 1.996, "ωB97M-V": 2.04, "Hartree–Fock": 2.117, "MP2": 2.075, "CCSD(T)": 2.049, "ZBL": 1.935, "Kr–C": 1.985, "Molière": 2.062}, "formulas'_errors_in_%_of_r²SCAN's_distance": {"ZBL": -0.9, "Kr–C": 1.7, "Molière": 5.7}, "of_the_methods_but_Hartree–Fock": {"spread_in_%_of_r²SCAN's_distance": 8.1, "against_ZBL": "they disagree on the sign"}}, {"energy_eV": 10, "distance_Å": {"r²SCAN": 1.519, "LDA": 1.499, "PBE0": 1.528, "ωB97M-V": 1.538, "Hartree–Fock": 1.567, "MP2": 1.546, "CCSD(T)": 1.541, "ZBL": 1.507, "Kr–C": 1.574, "Molière": 1.668}, "formulas'_errors_in_%_of_r²SCAN's_distance": {"ZBL": -0.8, "Kr–C": 3.6, "Molière": 9.8}, "of_the_methods_but_Hartree–Fock": {"spread_in_%_of_r²SCAN's_distance": 3.1, "against_ZBL": "they disagree on the sign"}}, {"energy_eV": 30, "distance_Å": {"r²SCAN": 1.205, "LDA": 1.193, "PBE0": 1.208, "ωB97M-V": 1.211, "Hartree–Fock": 1.226, "MP2": 1.215, "CCSD(T)": 1.214, "ZBL": 1.167, "Kr–C": 1.227, "Molière": 1.323}, "formulas'_errors_in_%_of_r²SCAN's_distance": {"ZBL": -3.1, "Kr–C": 1.8, "Molière": 9.8}, "of_the_methods_but_Hartree–Fock": {"spread_in_%_of_r²SCAN's_distance": 1.8, "against_ZBL": "all stop the atoms farther apart"}}, {"energy_eV": 100, "distance_Å": {"r²SCAN": 0.862, "LDA": 0.856, "PBE0": 0.863, "ωB97M-V": 0.864, "Hartree–Fock": 0.872, "MP2": 0.866, "CCSD(T)": 0.865, "ZBL": 0.846, "Kr–C": 0.89, "Molière": 0.969}, "formulas'_errors_in_%_of_r²SCAN's_distance": {"ZBL": -1.8, "Kr–C": 3.2, "Molière": 12.4}, "of_the_methods_but_Hartree–Fock": {"spread_in_%_of_r²SCAN's_distance": 1.2, "against_ZBL": "all stop the atoms farther apart"}}, {"energy_eV": 300, "distance_Å": {"r²SCAN": 0.609, "LDA": 0.607, "PBE0": 0.609, "ωB97M-V": 0.61, "Hartree–Fock": 0.612, "MP2": 0.61, "CCSD(T)": 0.61, "ZBL": 0.602, "Kr–C": 0.632, "Molière": 0.678}, "formulas'_errors_in_%_of_r²SCAN's_distance": {"ZBL": -1.2, "Kr–C": 3.8, "Molière": 11.3}, "of_the_methods_but_Hartree–Fock": {"spread_in_%_of_r²SCAN's_distance": 0.5, "against_ZBL": "all stop the atoms farther apart"}}, {"energy_eV": 1000, "distance_Å": {"r²SCAN": 0.4061, "LDA": 0.4049, "PBE0": 0.406, "ωB97M-V": 0.4063, "Hartree–Fock": 0.4073, "MP2": 0.4063, "CCSD(T)": 0.4064, "ZBL": 0.3895, "Kr–C": 0.4068, "Molière": 0.4159}, "formulas'_errors_in_%_of_r²SCAN's_distance": {"ZBL": -4.1, "Kr–C": 0.2, "Molière": 2.4}, "of_the_methods_but_Hartree–Fock": {"spread_in_%_of_r²SCAN's_distance": 0.4, "against_ZBL": "all stop the atoms farther apart"}}, {"energy_eV": 3000, "distance_Å": {"r²SCAN": 0.2467, "LDA": 0.2463, "PBE0": 0.2467, "ωB97M-V": 0.2468, "Hartree–Fock": 0.247, "MP2": 0.2468, "CCSD(T)": 0.2468, "ZBL": 0.2432, "Kr–C": 0.2503, "Molière": 0.2469}, "formulas'_errors_in_%_of_r²SCAN's_distance": {"ZBL": -1.4, "Kr–C": 1.4, "Molière": 0.1}, "of_the_methods_but_Hartree–Fock": {"spread_in_%_of_r²SCAN's_distance": 0.2, "against_ZBL": "all stop the atoms farther apart"}}]}, "momentum_transfer_cross_section": {"about": "The classical scattering integral of 1 − cos θ over the impact area, at that energy in the centre-of-mass frame, by our own quadrature. A calculated curve counts only where it's positive, so the pair's attraction is left out. The nuclear stopping is the energy that the moving atom loses to one at rest, integrated over the impact area, and so is that area times half its loss in a head-on collision. It's for the elements' mean masses, and leaves out electronic stopping.", "values": [{"energy_eV": 100, "area_Å²": {"r²SCAN": 2.95, "LDA": 2.9, "PBE0": 2.95, "ωB97M-V": 2.96, "Hartree–Fock": 3.03, "MP2": 2.98, "CCSD(T)": 2.98, "ZBL": 2.77, "Kr–C": 3.07, "Molière": 3.63}, "formulas'_errors_in_%_of_r²SCAN's_area": {"ZBL": -6.1, "Kr–C": 3.9, "Molière": 23.0}, "nuclear_stopping": {"Na on Ca": {"energy_in_the_laboratory_eV": 157, "eV_Å²": {"r²SCAN": 215.0, "ZBL": 202.0}}, "Ca on Na": {"energy_in_the_laboratory_eV": 274, "eV_Å²": {"r²SCAN": 375.0, "ZBL": 352.0}}}}, {"energy_eV": 300, "area_Å²": {"r²SCAN": 1.5, "LDA": 1.48, "PBE0": 1.5, "ωB97M-V": 1.5, "Hartree–Fock": 1.51, "MP2": 1.5, "CCSD(T)": 1.5, "ZBL": 1.46, "Kr–C": 1.61, "Molière": 1.9}, "formulas'_errors_in_%_of_r²SCAN's_area": {"ZBL": -2.3, "Kr–C": 8.0, "Molière": 26.8}, "nuclear_stopping": {"Na on Ca": {"energy_in_the_laboratory_eV": 472, "eV_Å²": {"r²SCAN": 327.0, "ZBL": 319.0}}, "Ca on Na": {"energy_in_the_laboratory_eV": 823, "eV_Å²": {"r²SCAN": 570.0, "ZBL": 557.0}}}}, {"energy_eV": 1000, "area_Å²": {"r²SCAN": 0.688, "LDA": 0.684, "PBE0": 0.688, "ωB97M-V": 0.689, "Hartree–Fock": 0.691, "MP2": 0.689, "CCSD(T)": 0.689, "ZBL": 0.647, "Kr–C": 0.711, "Molière": 0.78}, "formulas'_errors_in_%_of_r²SCAN's_area": {"ZBL": -5.9, "Kr–C": 3.4, "Molière": 13.4}, "nuclear_stopping": {"Na on Ca": {"energy_in_the_laboratory_eV": 1574, "eV_Å²": {"r²SCAN": 501.0, "ZBL": 472.0}}, "Ca on Na": {"energy_in_the_laboratory_eV": 2743, "eV_Å²": {"r²SCAN": 874.0, "ZBL": 823.0}}}}, {"energy_eV": 3000, "area_Å²": {"r²SCAN": 0.285, "LDA": 0.284, "PBE0": 0.285, "ωB97M-V": 0.285, "Hartree–Fock": 0.286, "MP2": 0.285, "CCSD(T)": 0.285, "ZBL": 0.272, "Kr–C": 0.293, "Molière": 0.296}, "formulas'_errors_in_%_of_r²SCAN's_area": {"ZBL": -4.6, "Kr–C": 2.7, "Molière": 3.8}, "nuclear_stopping": {"Na on Ca": {"energy_in_the_laboratory_eV": 4721, "eV_Å²": {"r²SCAN": 623.0, "ZBL": 595.0}}, "Ca on Na": {"energy_in_the_laboratory_eV": 8230, "eV_Å²": {"r²SCAN": 1090.0, "ZBL": 1040.0}}}}]}, "electronic_states": {"about": "In r²SCAN. The screening is the energy as a share of the bare nuclei's repulsion. The spin is the excess of electrons with one spin over those with the other, or 2S. Where S² is well over S(S + 1), the determinant mixes several spin states, and its spin needn't be the true ground state's. Other methods' spins are given where their lowest configuration's differs. A dipole is positive if the second atom's end is. The next configuration's energy is over the lowest's, and is given only where one that was run lies within 1 eV. It has to differ in its numbers of σ, π, δ or φ electrons, or of doubly filled orbitals.", "values": [{"distance_Å": 0.125, "screening": 0.434, "electrons": "15 σ, 12 π, 4 δ", "spin": 1, "S²": 0.75, "highest_filled_level_eV": -3.15, "dipole_D": -1.85, "starts_tried": 5}, {"distance_Å": 0.15, "screening": 0.381, "electrons": "15 σ, 12 π, 4 δ", "spin": 1, "S²": 0.75, "highest_filled_level_eV": -2.94, "dipole_D": -2.4, "starts_tried": 6}, {"distance_Å": 0.2, "screening": 0.294, "electrons": "15 σ, 12 π, 4 δ", "spin": 1, "S²": 0.75, "highest_filled_level_eV": -2.33, "dipole_D": -3.23, "starts_tried": 6}, {"distance_Å": 0.25, "screening": 0.23, "electrons": "15 σ, 12 π, 4 δ", "spin": 1, "S²": 0.75, "highest_filled_level_eV": -3.58, "dipole_D": 2.73, "starts_tried": 5}, {"distance_Å": 0.3, "screening": 0.186, "electrons": "15 σ, 12 π, 4 δ", "spin": 1, "S²": 0.75, "highest_filled_level_eV": -4.47, "dipole_D": 1.25, "starts_tried": 7}, {"distance_Å": 0.35, "screening": 0.155, "electrons": "15 σ, 12 π, 4 δ", "spin": 1, "S²": 0.75, "highest_filled_level_eV": -5.11, "dipole_D": 0.32, "starts_tried": 8}, {"distance_Å": 0.4, "screening": 0.131, "electrons": "15 σ, 12 π, 4 δ", "spin": 1, "S²": 0.75, "highest_filled_level_eV": -3.99, "dipole_D": 0.34, "next_configuration_eV": 0.51, "starts_tried": 14}, {"distance_Å": 0.45, "screening": 0.108, "electrons": "16 σ, 12 π, 3 δ", "spin": 1, "S²": 1.24, "highest_filled_level_eV": -3.46, "dipole_D": 0.16, "spin_in_other_methods": {"PBE0": 3, "ωB97M-V": 3, "Hartree–Fock": 3, "MP2": 3, "CCSD(T)": 3}, "next_configuration_eV": 0.04, "starts_tried": 18}, {"distance_Å": 0.5, "screening": 0.0881, "electrons": "17 σ, 12 π, 2 δ", "spin": 3, "S²": 3.75, "highest_filled_level_eV": -4.73, "dipole_D": 0.3, "next_configuration_eV": 1.0, "starts_tried": 17}, {"distance_Å": 0.6, "screening": 0.0597, "electrons": "17 σ, 12 π, 2 δ", "spin": 3, "S²": 3.75, "highest_filled_level_eV": -3.26, "dipole_D": 0.49, "next_configuration_eV": 0.8, "starts_tried": 19}, {"distance_Å": 0.7, "screening": 0.0425, "electrons": "17 σ, 12 π, 2 δ", "spin": 3, "S²": 3.75, "highest_filled_level_eV": -2.42, "dipole_D": 1.09, "spin_in_other_methods": {"ωB97M-V": 1, "MP2": 1, "CCSD(T)": 1}, "next_configuration_eV": 0.16, "starts_tried": 21}, {"distance_Å": 0.8, "screening": 0.0319, "electrons": "18 σ, 12 π, 1 δ", "spin": 1, "S²": 0.77, "highest_filled_level_eV": -3.83, "dipole_D": 2.76, "spin_in_other_methods": {"Hartree–Fock": 3}, "next_configuration_eV": 0.51, "starts_tried": 15}, {"distance_Å": 0.9, "screening": 0.0249, "electrons": "18 σ, 12 π, 1 δ", "spin": 1, "S²": 0.79, "highest_filled_level_eV": -3.55, "dipole_D": 2.3, "next_configuration_eV": 0.71, "starts_tried": 19}, {"distance_Å": 1.0, "screening": 0.0196, "electrons": "18 σ, 12 π, 1 δ", "spin": 1, "S²": 0.8, "highest_filled_level_eV": -2.78, "dipole_D": 1.95, "next_configuration_eV": 0.67, "starts_tried": 15}, {"distance_Å": 1.1, "screening": 0.0152, "electrons": "18 σ, 12 π, 1 δ", "spin": 1, "S²": 0.8, "highest_filled_level_eV": -2.27, "dipole_D": 1.75, "next_configuration_eV": 0.5, "starts_tried": 18}, {"distance_Å": 1.2, "screening": 0.0116, "electrons": "18 σ, 12 π, 1 δ", "spin": 1, "S²": 0.8, "highest_filled_level_eV": -1.99, "dipole_D": 1.63, "next_configuration_eV": 0.37, "starts_tried": 23}, {"distance_Å": 1.3, "screening": 0.00875, "electrons": "18 σ, 12 π, 1 δ", "spin": 1, "S²": 0.81, "highest_filled_level_eV": -1.84, "dipole_D": 1.54, "next_configuration_eV": 0.17, "starts_tried": 24}, {"distance_Å": 1.4, "screening": 0.00664, "electrons": "18 σ, 13 π", "spin": 1, "S²": 0.89, "highest_filled_level_eV": -2.36, "dipole_D": 1.87, "next_configuration_eV": 0.05, "starts_tried": 20}, {"distance_Å": 1.5, "screening": 0.00504, "electrons": "18 σ, 13 π", "spin": 1, "S²": 0.87, "highest_filled_level_eV": -2.42, "dipole_D": 1.51, "next_configuration_eV": 0.23, "starts_tried": 19}, {"distance_Å": 1.6, "screening": 0.0039, "electrons": "18 σ, 13 π", "spin": 1, "S²": 0.87, "highest_filled_level_eV": -2.5, "dipole_D": 1.17, "next_configuration_eV": 0.36, "starts_tried": 18}, {"distance_Å": 1.8, "screening": 0.00248, "electrons": "18 σ, 13 π", "spin": 1, "S²": 0.89, "highest_filled_level_eV": -2.63, "dipole_D": 0.58, "next_configuration_eV": 0.5, "starts_tried": 14}, {"distance_Å": 2.0, "screening": 0.00169, "electrons": "18 σ, 13 π", "spin": 1, "S²": 0.91, "highest_filled_level_eV": -2.63, "dipole_D": 0.14, "next_configuration_eV": 0.48, "starts_tried": 14}, {"distance_Å": 2.2, "screening": 0.00119, "electrons": "18 σ, 13 π", "spin": 1, "S²": 0.93, "highest_filled_level_eV": -2.55, "dipole_D": -0.18, "next_configuration_eV": 0.33, "starts_tried": 18}, {"distance_Å": 2.4, "screening": 0.000843, "electrons": "18 σ, 13 π", "spin": 1, "S²": 0.94, "highest_filled_level_eV": -2.42, "dipole_D": -0.4, "next_configuration_eV": 0.1, "starts_tried": 18}, {"distance_Å": 2.6, "screening": 0.000499, "electrons": "19 σ, 12 π", "spin": 1, "S²": 0.78, "highest_filled_level_eV": -2.8, "dipole_D": -0.62, "next_configuration_eV": 0.12, "starts_tried": 18}, {"distance_Å": 2.8, "screening": 0.000162, "electrons": "19 σ, 12 π", "spin": 1, "S²": 0.78, "highest_filled_level_eV": -2.81, "dipole_D": -0.89, "next_configuration_eV": 0.31, "starts_tried": 18}, {"distance_Å": 3.0, "screening": -8.73e-05, "electrons": "19 σ, 12 π", "spin": 1, "S²": 0.78, "highest_filled_level_eV": -2.83, "dipole_D": -1.02, "next_configuration_eV": 0.47, "starts_tried": 14}, {"distance_Å": 3.25, "screening": -0.00029, "electrons": "19 σ, 12 π", "spin": 1, "S²": 0.78, "highest_filled_level_eV": -2.87, "dipole_D": -1.1, "next_configuration_eV": 0.63, "starts_tried": 14}]}, "convergence_with_the_basis": [{"distance_Å": 0.25, "r²SCAN_eV": {"double_zeta": 2941.3, "triple_zeta": 2916.5, "quadruple_zeta": 2915.0}, "triple_over_quadruple_in_%": 0.1}, {"distance_Å": 0.6, "r²SCAN_eV": {"double_zeta": 319.5, "triple_zeta": 315.0, "quadruple_zeta": 314.7}, "triple_over_quadruple_in_%": 0.1}, {"distance_Å": 1.2, "r²SCAN_eV": {"double_zeta": 31.17, "triple_zeta": 30.55, "quadruple_zeta": 30.48}, "triple_over_quadruple_in_%": 0.2}, {"distance_Å": 2.0, "r²SCAN_eV": {"double_zeta": 2.781, "triple_zeta": 2.68, "quadruple_zeta": 2.666}, "triple_over_quadruple_in_%": 0.5}], "against_VASP": {"about": "How close VASP's PAW files can come. These are other runs than those above: r²SCAN without spin and with Fermi smearing of 0.3 eV, for the pair and its atoms, so that both codes treat spin and occupations alike. The values are free energies. VASP had its PBE-made files, a cubic box of 11 Å and the stated cutoff. Its error is against PySCF with all electrons, and includes those of its frozen cores, its overlapping spheres, its cutoff and its box, and that of PySCF's basis. The box's reached 3.5% in tests with Cs, at 3 eV. VASP's error is given as a percentage only where the all-electron repulsion is over 3 eV. A null is a run that didn't converge or finish, as VASP's may not where its spheres overlap far.", "values": [{"distance_Å": 0.7, "all_electrons_eV": 192.3, "VASP_eV": {"Na and Ca_pv at 400 eV": -1.497, "Na_pv and Ca_sv at 400 eV": 205.6, "Na_sv_GW and Ca_sv_GW at 900 eV": 284.3}, "error_in_%": {"Na and Ca_pv at 400 eV": -100.8, "Na_pv and Ca_sv at 400 eV": 6.9, "Na_sv_GW and Ca_sv_GW at 900 eV": 47.8}}, {"distance_Å": 0.8, "all_electrons_eV": 126.2, "VASP_eV": {"Na and Ca_pv at 400 eV": -5.442, "Na_pv and Ca_sv at 400 eV": 125.6, "Na_sv_GW and Ca_sv_GW at 900 eV": 179.7}, "error_in_%": {"Na and Ca_pv at 400 eV": -104.3, "Na_pv and Ca_sv at 400 eV": -0.5, "Na_sv_GW and Ca_sv_GW at 900 eV": 42.4}}, {"distance_Å": 0.9, "all_electrons_eV": 87.54, "VASP_eV": {"Na and Ca_pv at 400 eV": -5.058, "Na_pv and Ca_sv at 400 eV": 87.49, "Na_sv_GW and Ca_sv_GW at 900 eV": 114.5}, "error_in_%": {"Na and Ca_pv at 400 eV": -105.8, "Na_pv and Ca_sv at 400 eV": -0.1, "Na_sv_GW and Ca_sv_GW at 900 eV": 30.8}}, {"distance_Å": 1.0, "all_electrons_eV": 62.03, "VASP_eV": {"Na and Ca_pv at 400 eV": -2.389, "Na_pv and Ca_sv at 400 eV": 65.05, "Na_sv_GW and Ca_sv_GW at 900 eV": 72.5}, "error_in_%": {"Na and Ca_pv at 400 eV": -103.9, "Na_pv and Ca_sv at 400 eV": 4.9, "Na_sv_GW and Ca_sv_GW at 900 eV": 16.9}}, {"distance_Å": 1.1, "all_electrons_eV": 43.6, "VASP_eV": {"Na and Ca_pv at 400 eV": 0.991, "Na_pv and Ca_sv at 400 eV": 45.55, "Na_sv_GW and Ca_sv_GW at 900 eV": 46.74}, "error_in_%": {"Na and Ca_pv at 400 eV": -97.7, "Na_pv and Ca_sv at 400 eV": 4.5, "Na_sv_GW and Ca_sv_GW at 900 eV": 7.2}}, {"distance_Å": 1.2, "all_electrons_eV": 30.29, "VASP_eV": {"Na and Ca_pv at 400 eV": 3.915, "Na_pv and Ca_sv at 400 eV": 30.63, "Na_sv_GW and Ca_sv_GW at 900 eV": 31.05}, "error_in_%": {"Na and Ca_pv at 400 eV": -87.1, "Na_pv and Ca_sv at 400 eV": 1.1, "Na_sv_GW and Ca_sv_GW at 900 eV": 2.5}}, {"distance_Å": 1.3, "all_electrons_eV": 20.97, "VASP_eV": {"Na and Ca_pv at 400 eV": 5.727, "Na_pv and Ca_sv at 400 eV": 20.73, "Na_sv_GW and Ca_sv_GW at 900 eV": 21.21}, "error_in_%": {"Na and Ca_pv at 400 eV": -72.7, "Na_pv and Ca_sv at 400 eV": -1.2, "Na_sv_GW and Ca_sv_GW at 900 eV": 1.1}}, {"distance_Å": 1.4, "all_electrons_eV": 14.62, "VASP_eV": {"Na and Ca_pv at 400 eV": 6.349, "Na_pv and Ca_sv at 400 eV": 14.38, "Na_sv_GW and Ca_sv_GW at 900 eV": 14.8}, "error_in_%": {"Na and Ca_pv at 400 eV": -56.6, "Na_pv and Ca_sv at 400 eV": -1.7, "Na_sv_GW and Ca_sv_GW at 900 eV": 1.2}}, {"distance_Å": 1.5, "all_electrons_eV": 10.34, "VASP_eV": {"Na and Ca_pv at 400 eV": 6.11, "Na_pv and Ca_sv at 400 eV": 10.28, "Na_sv_GW and Ca_sv_GW at 900 eV": 10.53}, "error_in_%": {"Na and Ca_pv at 400 eV": -40.9, "Na_pv and Ca_sv at 400 eV": -0.6, "Na_sv_GW and Ca_sv_GW at 900 eV": 1.8}}, {"distance_Å": 1.6, "all_electrons_eV": 7.457, "VASP_eV": {"Na and Ca_pv at 400 eV": 5.414, "Na_pv and Ca_sv at 400 eV": 7.536, "Na_sv_GW and Ca_sv_GW at 900 eV": 7.65}, "error_in_%": {"Na and Ca_pv at 400 eV": -27.4, "Na_pv and Ca_sv at 400 eV": 1.1, "Na_sv_GW and Ca_sv_GW at 900 eV": 2.6}}, {"distance_Å": 1.8, "all_electrons_eV": 4.154, "VASP_eV": {"Na and Ca_pv at 400 eV": 3.738, "Na_pv and Ca_sv at 400 eV": 4.259, "Na_sv_GW and Ca_sv_GW at 900 eV": 4.263}, "error_in_%": {"Na and Ca_pv at 400 eV": -10.0, "Na_pv and Ca_sv at 400 eV": 2.5, "Na_sv_GW and Ca_sv_GW at 900 eV": 2.6}}, {"distance_Å": 2.0, "all_electrons_eV": 2.476, "VASP_eV": {"Na and Ca_pv at 400 eV": 2.415, "Na_pv and Ca_sv at 400 eV": 2.528, "Na_sv_GW and Ca_sv_GW at 900 eV": 2.512}}]}, "run_times": ["a free atom's levels in PySCF, in r²SCAN and then Hartree–Fock, to choose its frozen core, 2 runs (1 atoms): 3 s each on 16 vCPUs (AMD EPYC).", "all-electron runs of a free atom in PySCF: a search of its configurations in r²SCAN, and then LDA, PBE0, ωB97M-V, Hartree–Fock, MP2 and CCSD(T), 2 runs (1 atoms): 11 to 37 s each on 16 vCPUs (AMD EPYC).", "all-electron runs of the pair at each distance in PySCF: a search of its configurations in r²SCAN, and then LDA, PBE0, ωB97M-V, Hartree–Fock, MP2 and CCSD(T) (2 atoms): 3,481 s on 16 vCPUs (AMD EPYC).", "a search of the pair's configurations, in all-electron Hartree–Fock in PySCF (2 atoms): 228 s on 16 vCPUs (Intel Xeon).", "all-electron r²SCAN single points without spin in PySCF, of the pair and its atoms (2 atoms): 40 s on 16 vCPUs (AMD EPYC)."]}